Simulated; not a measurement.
{"formula": "Rb2ZnH4", "space_group": "Pnma", "property": "point defect", "of": {"defect": "interstitial Zn"}, "method": {"name": "HSE06 supercell at one k-point, with the atoms held where r²SCAN left them after a search in PBEsol, and corrected for its size", "program": "VASP 6.6.1, with our DFT code for the band gap and the permittivities, and pydefect 0.10.1 for the correction"}, "notes": ["Charges from +2 to −2 were calculated, in a supercell of 56 atoms whose images lie 10.1 Å apart. There, at one mean-value k-point, away from Γ, VASP relaxed eleven defect structures with PBEsol, and then, with r²SCAN, the best at each charge that the defect held. A relaxation stops, often at its first step in the second functional, once it is predicted to gain under 4 meV more in the first or 8 meV in the second, and that gain is counted. One that runs out of steps may have up to 50 meV left. The size correction (after Kumagai and Oba) uses a static permittivity of 6.5 to 7.2 by axis.", "Each charge's spin was chosen at a k-point that splits degenerate levels, and in PBEsol unless another came close there, so a higher one may be the true one. Only its likeliest places were calculated, so a lower one may have been missed. Only the nearest neighbours are listed, so longer bonds may be left out.", "The remaining notes are on the crystal's structure and ground state.", "The gap in r²SCAN is typically 20 to 30% too narrow, by our tests."], "caution": "Some of these results are doubtful; see the notes after them.", "values": {"host_band_gap_eV": 5.19, "stable_charges": [2, 1, 0, -1], "transition_levels": [{"charges": "+2/+1", "above_valence_band_eV": 2.4, "below_conduction_band_eV": 2.79}, {"charges": "+1/0", "above_valence_band_eV": 2.48, "below_conduction_band_eV": 2.71}, {"charges": "0/-1", "above_valence_band_eV": 4.68, "below_conduction_band_eV": 0.51}]}, "structure": {"cell": {"a": 8.142, "b": 5.997, "c": 10.55}, "sites": [["Rb", "4c", 0.0172, 0.25, 0.185], ["Rb", "4c", 0.3407, 0.25, 0.9045], ["Zn", "4c", 0.2578, 0.25, 0.5825], ["H", "4c", 0.1949, 0.25, 0.4337], ["H", "4c", 0.459, 0.25, 0.5937], ["H", "8d", 0.1835, 0.0261, 0.652]], "relaxed_in": "r²SCAN", "starting_structure": "a calculated one from the Materials Project"}, "ground_state": {"method": "r²SCAN", "program": "our DFT code", "energy_above_hull_meV_per_atom": 0, "magnetic_order": "none"}, "notes_on_the_results": {"notes": ["VASP then ran HSE06 on four of the defect's structures and on the perfect cell, with the atoms held. Those are the states that were stable in r²SCAN or might become so, and the hybrid hasn't tested any other charge. The valence-band top is the perfect cell's highest level, moved by r²SCAN's step from its k-point to the true top, and the gap of 5.2 eV is HSE06's by our DFT code.", "As the Fermi level rises through the gap, the defect's charge goes from +2 to +1, then 0, then −1. (+2/+1) lies 2.40 eV above the valence-band top and 2.79 eV below the conduction-band bottom. (+1/0) lies 2.48 eV above the valence-band top and 2.71 eV below the conduction-band bottom. (0/−1) lies 4.68 eV above the valence-band top and 0.51 eV below the conduction-band bottom.", "Counting from the valence-band top, the study from r²SCAN's energies, in the same gap, has (+2/+1) at 2.37 eV; (+1/0) at 2.38 eV; (0/−1) at 4.67 eV.", "At a charge of +2, it has 4 H at 1.74 to 1.80 Å, and 2 Rb atoms have moved 0.8 Å away from it. At a charge of +1, with one unpaired electron and 43% of the atoms' spin on one Zn, it has 4 H at 1.78 to 1.99 Å, and 2 H atoms have moved 1.0 to 1.3 Å off their sites. At a charge of 0, it has 2 H at 2.00 to 2.09 Å, and one H atom has moved 1.7 Å away from it. At a charge of −1, with one unpaired electron and 67% of the atoms' spin on one Zn and three Rb, it has 2 H at 1.98 to 2.09 Å, and one H atom has moved 1.8 Å away from it.", "At a charge of −2 at least one starting structure didn't settle, or rearranged the whole cell, and is left out.", "The charge +1 is stable by only 0.04 eV, which is within this method's error, so it may not be stable at all. HSE06 often makes so wide a gap too narrow, by a few tenths of an eV or, in the widest, by over 2 eV, so levels may lie further from one edge or both than is given, and one just inside the true gap may be missed."], "on_the_method": {"known_error": "This sort of defect wasn't checked systematically, but donors' levels deeper than 0.1 eV were 0.3 eV from measured ones on average, and anion vacancies' 0.5 eV."}}, "run_times": {"this_property": ["Our DFT code, r²SCAN single point (28 atoms, 24 k-points): 13 s on 4 vCPUs (AMD EPYC).", "Our DFT code, HSE06 single point with band energies (28 atoms, 18 k-points, bands at 4 k-points): 2.6 min on 16 vCPUs (AMD EPYC).", "Our DFT code, r²SCAN single point with band energies (28 atoms, 54 k-points, bands at 4 k-points): 7 s on 16 vCPUs (AMD EPYC).", "Our DFT code, r²SCAN DFPT Γ-point phonons, permittivity and Born charges with their ground state (28 atoms, 24 k-points, further k-points of its own for the field's response): 58 s on 16 vCPUs (AMD EPYC).", "pydefect, finite-size charge corrections, 16 runs: 2 s each on 4 vCPUs, summing to 32 s.", "Its runs, timed or not, include those on the perfect crystal, and the semilocal search for the defect's structures."]}}